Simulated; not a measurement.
{"formula": "AgAuSb", "space_group": "F-43m", "property": "Mössbauer parameters", "of": {"nucleus": "121Sb"}, "method": {"name": "r²SCAN", "program": "dft", "known_error": "In our tests its isomer shifts missed 16 measured ones by 0.5 mm/s on average, and its quadrupole couplings missed 83 measured ones of various elements, three of them Sb's, by 10% in the median."}, "notes": ["The parameters are for atoms at rest. Velocities are for the γ ray of 37.13 keV.", "The isomer shift is against InSb, from the density at the nucleus by a straight line that is fitted to the measured shifts of 16 sites. In our tests that line put InSb itself at +0.47 mm/s, and not at zero. How well it ranks similar crystals hasn't been tested.", "The values leave out spin–orbit coupling."], "structure": {"cell": {"a": 6.485}, "sites": [["Ag", "4a", 0, 0, 0], ["Au", "4c", 0.25, 0.25, 0.25], ["Sb", "4b", 0.5, 0.5, 0.5]], "relaxed_in": "r²SCAN", "starting_structure": "a calculated one from the Alexandria database"}, "values": {"sites": {"Sb": {"isomer_shift_mm_per_s": -1.73, "quadrupole_coupling_mm_per_s": 0}}}, "ground_state": {"method": "r²SCAN", "program": "dft", "energy_above_hull_meV_per_atom": 49, "magnetic_order": "none"}, "notes_on_the_results": {"notes": ["By Löwdin's projections, Sb's valence shell holds 1.84 s and 3.66 p electrons. These counts move charge from anions to cations, so they compare only between sites with like neighbours, and to about 0.03 electron. In a few test crystals an s electron was worth about −19 mm/s of shift, and a p electron +1."]}, "run_times": {"this_property": ["r²SCAN single point with electric field gradients, 2 runs (3 atoms): 15 s (18×18×18 k-mesh) and 28 s (24×24×24 k-mesh) on 4 vCPUs (AMD EPYC).", "r²SCAN single point (3 atoms, 15×15×15 k-mesh): 8 s on 4 vCPUs (Intel Xeon).", "Together these used 3.4 vCPU-minutes."]}}